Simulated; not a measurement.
{"formula": "Pd3AuBi6Sb2", "space_group": "R-3", "property": "relaxed structure and formation energy", "method": {"name": "r²SCAN+rVV10", "program": "our DFT code"}, "notes": ["A learned potential took the relaxation's first steps, and DFT finished it. No distortion of lower symmetry was looked for, except any that an order of spins or orbitals brings, so the crystal may be unstable against one.", "The hull is built from a list of measured and predicted phases of these elements, in the same method. Most of those were relaxed by a learned potential and then loosely by DFT, which in a few left the potential's cell as it was.", "In our tests the cohesive energies of 22 transition metals missed by 0.4 eV per atom on average, and a compound carries its elements' errors in proportion.", "Without spin–orbit coupling, which lowers free atoms of Tl, Pb, Bi and Po, the cohesive energy is too high.", "The states at the Fermi level are averaged over about 0.1 eV.", "Our list of phases has no other structure of this formula, so none was compared."], "structure": {"cell": {"a": 9.386, "c": 11.961}, "sites": [["Pd", "9d", 0.5, 0, 0.5], ["Au", "3b", 0, 0, 0.5], ["Bi", "18f", 0.0104, 0.2601, 0.6279], ["Sb", "6c", 0, 0, 0.1232]], "relaxed_in": "r²SCAN+rVV10", "before_relaxation": {"source": "a calculated one, made by putting other elements into a structure from the Materials Project or the Crystallography Open Database and relaxing it with the learned potential PET-OMat", "space_group": "R-3", "cell": {"a": 9.529, "c": 12.088}, "sites": [["Pd", "9d", 0.5, 0, 0.5], ["Au", "3b", 0, 0, 0.5], ["Bi", "18f", 0.0116, 0.2609, 0.6274], ["Sb", "6c", 0, 0, 0.124]]}}, "values": {"formation_energy_eV_per_atom": -0.178, "energy_above_hull_meV_per_atom": 26, "cohesive_energy_eV_per_atom": 3.35, "band_gap_eV": 0.0, "states_at_fermi_level_per_eV_per_atom": 0.39, "unenhanced_sommerfeld_coefficient_mJ_per_K2_per_mol_of_atoms": 0.92, "density_g_per_cm3": 10.99, "volume_Å3_per_atom": 25.35, "magnetic_order": "none", "formation_energy_with_spin_orbit_eV_per_atom": -0.158, "band_gap_with_spin_orbit_eV": 0.0, "states_at_fermi_level_with_spin_orbit_per_eV_per_atom": 0.4, "dimensions_of_bonding": 3, "is_polar": false, "nearest_neighbours_Å": {"Pd–Bi": 2.76, "Pd–Sb": 2.76, "Au–Bi": 2.84}, "neighbours": {"Pd": "2 Sb at 2.76 Å and 4 Bi (2 at 2.76 and 2 at 2.77 Å)", "Au": "6 Bi at 2.84 Å [octahedron, angles 86 to 94°]", "Bi": "2 Pd at 2.76 and 2.77 Å, 1 Au at 2.84 Å and 1 Bi at 3.03 Å", "Sb": "3 Pd at 2.76 Å and 1 Sb at 2.95 Å"}, "shortest_distances_of_other_pairs_Å": {"Bi–Sb": 3.63}, "lowest_mixture_of_other_formulas": [{"formula": "PdSb", "space_group": "P6_3/mmc", "share_of_atoms": 0.333, "formation_energy_eV_per_atom": -0.434, "structure_is_from": "the Materials Project"}, {"formula": "PdAuBi2", "space_group": "P-3m1", "share_of_atoms": 0.333, "formation_energy_eV_per_atom": -0.178, "structure_is_from": "OQMD"}, {"formula": "Bi", "share_of_atoms": 0.333}], "energy_above_that_mixture_meV_per_atom": 26}, "notes_on_the_results": {"notes": ["The values with spin–orbit coupling rest on a further run, with no atom moved. All the others leave it out. In our tests on six compounds, our DFT code and VASP differed by 0.01 eV per atom on average in the coupling's effect on the formation energy. The coupling's change in the states at the Fermi level is only rough, above all near a band's edge, since its tetrahedra aren't corrected for the bands' curvature.", "The formation energy is relative to fcc Pd (ferromagnetic in r²SCAN+rVV10, unlike the real metal; the moments lower that metal by about 10 meV per Pd atom), fcc Au, rhombohedral Bi and rhombohedral Sb.", "No lower state came from starting with parallel or opposed spins."], "on_the_method": {"known_error": "On compounds with a large volume per atom in our tests, it missed measured formation enthalpies by 0.06 eV per atom and volumes by 1.7% on average. Its competing phases and elements may have used any of our builds. Put on one zero, their energies agreed within 0.13 meV per atom in nine of ten, but about one magnetic run in fifty ended in another state."}}, "run_times": {"relaxation_and_ground_state": ["The learned potential PET-MAD, first guess at the structure, which DFT may not use (12 atoms): 12 s on 4 vCPUs (AMD EPYC).", "Our DFT code, r²SCAN+rVV10 single point, 3 runs (12 atoms): from 10 s (108 k-points, light settings) to 18 s (32 k-points, spin-polarised) on 4 vCPUs, summing to 43 s.", "Our DFT code, r²SCAN+rVV10 single point, 8 runs: from 8 s (12 atoms, 108 k-points, spin-polarised, light settings) to 52 s (24 atoms, 54 k-points, spin-polarised, light settings) on 16 vCPUs (AMD EPYC), summing to 3.0 min.", "Our DFT code, r²SCAN+rVV10 relaxation, 2 runs (12 atoms, 5 steps): 13 s (128 k-points) and 26 s (324 k-points) on 16 vCPUs (AMD EPYC).", "Our DFT code, r²SCAN+rVV10 single point with band energies (12 atoms, 175 k-points, bands at 136 k-points): 19 s on 16 vCPUs (AMD EPYC).", "Our DFT code, r²SCAN+rVV10 single point with density of states (12 atoms, 54 k-points, 432-point k-mesh for the density of states): 16 s on 16 vCPUs (AMD EPYC).", "Our DFT code, r²SCAN+rVV10+SOC single point with density of states (12 atoms, 54 k-points, 432-point k-mesh for the density of states): 26 s on 16 vCPUs (AMD EPYC).", "Together these used 78 vCPU-minutes."]}}